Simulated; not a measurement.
{"formula": "CuMg2IrO6", "space_group": "P2_1/c", "property": "Mössbauer parameters", "of": {"nucleus": "193Ir"}, "method": {"name": "r²SCAN", "program": "dft", "known_error": "These runs use the DFT code's usual PAW data, as the ground state did."}, "notes": ["The hyperfine field rests on the calculated magnetic order, leaves out its orbital and dipolar parts, which can be as large, and isn't given as a value. It has hardly been tested at this nucleus, and may be several times off.", "Spin–orbit coupling is left out, which can move the gradients at and beside Ir. In our tests it moved some heavy elements' by next to nothing, and Bi's in Bi₂Se₃ by over half.", "The gradients are those of the magnetic state, whose order, uneven filling of the orbitals or slight distortion can give a site a gradient or an asymmetry that the structure's symmetry forbids.", "The gradient at Ir depends on how its open d shell is filled, which spin–orbit coupling, left out here, can change. In our tests on four salts of Fe with nearly degenerate d orbitals, the splittings were mostly 1.6 to 3 times too large.", "The remaining notes are on the crystal's structure and ground state.", "The ground state's two gaps alone don't show whether spin–orbit coupling has inverted the bands.", "The magnetic orders were compared without spin–orbit coupling, which is strong on Ir, and can change which is lowest.", "r²SCAN+U can choose the wrong magnetic order, or give one to a crystal that really has none.", "Where Cu is beyond divalent, the gap and the moments can be false: r²SCAN with a U gave both to LaCuO₃, whose films are paramagnetic metals (Wang et al., arXiv:2504.07369, 2025)."], "caution": "The crystal's structure or ground state is in some doubt; see the notes after the results.", "values": {"sites": {"Ir": {"isomer_shift_mm_per_s": 0.66, "quadrupole_splitting_mm_per_s": 2.74, "Vzz_1e21_V_per_m2": 16.4, "asymmetry": 0.74, "Vzz_axis": "at 79° to its shortest bond (to O)", "contact_hyperfine_field_T": null}}}, "structure": {"cell": {"a": 4.849, "b": 5.119, "c": 9.607, "beta": 119.59}, "sites": [["Cu", "2a", 0, 0, 0], ["Mg", "4e", 0.204, 0.0659, 0.7438], ["Ir", "2d", 0.5, 0, 0.5], ["O", "4e", 0.1251, 0.2031, 0.4286], ["O", "4e", 0.2032, 0.7044, 0.401], ["O", "4e", 0.4638, 0.0882, 0.2981]], "relaxed_in": "r²SCAN+U (U = 3 eV on Cu)", "starting_structure": "a calculated one from the Materials Project"}, "ground_state": {"method": "r²SCAN+U", "program": "dft", "energy_above_hull_meV_per_atom": 47, "magnetic_order": "antiferromagnetic"}, "notes_on_the_results": {"notes": ["The parameters are for atoms at rest. Velocities are for the γ ray of 73 keV. They are calculated without the U, on the structure and in the magnetic order that r²SCAN+U gave. The splitting has the sign of eQVzz, for the ground level's tabulated quadrupole moment Q of +751 mb (Stone, IAEA, INDC(NDS)-0833, 2021).", "At Ir the calculation gives a contact hyperfine field of size 77.5 T.", "By Löwdin's projections in the DFT code, Ir's d orbitals hold 6.61 electrons, and dxy + dx²−y² − (dxz + dyz)/2 − dz² is −0.08, with z along the axis of Vzz. These counts move charge from anions to cations, so they compare only between sites with like neighbours, and to about 0.03 electron. A positive imbalance makes Vzz more positive, but uneven p orbitals, which aren't counted, often outweigh it.", "The isomer shift is against Ir metal, from the density at the nucleus by a straight line that is fitted to the measured shifts of 7 sites. So few sites make the known error itself unsure, and five of them are complex ions, which we calculated in salts of our own choice.", "The remaining notes are on the crystal's structure and ground state.", "The electrons with a U may settle in several states, and this is the lowest that a search found in this cell.", "The crystal has moments on Ir, which has no U, and in our tests on such compounds so narrow a gap in r²SCAN+U was typically a seventh of HSE06's."]}, "run_times": {"this_property": ["r²SCAN single point with electric field gradients (20 atoms, 900 k-points, spin-polarised): 8.2 min on 16 vCPUs (Intel Xeon).", "r²SCAN single point with electric field gradients on a coarser k-mesh as a check (20 atoms, 400 k-points, spin-polarised): 72 s on 16 vCPUs (Intel Xeon).", "r²SCAN single point, 4 runs (20 atoms, spin-polarised): from 16 s (48 k-points) to 2.7 min (400 k-points) on 16 vCPUs (AMD EPYC), summing to 5.5 min.", "Together these used 4.0 vCPU-hours."]}}